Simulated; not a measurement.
{"formula": "Ba3Mg2Bi4", "space_group": "C2/m", "property": "plasma frequency and Fermi velocity", "method": {"name": "r²SCAN+rVV10", "program": "The DFT code and BoltzTraP2 26.3.1", "known_error": "In our tests on 28 metals, its plasma frequencies missed the measured ones by 13% in the median and were mostly too high, most of all in the magnets Fe and FeSn, at 1.7 and 2.6 times the measured."}, "notes": ["BoltzTraP2 interpolated the bands from 11776 irreducible k-points. The sums over the Fermi surface are at 300 K, without spin–orbit coupling. The plasma frequency is Drude's, unscreened. All electrons are taken to have one mean free path λ, which isn't calculated. Correlations that make electrons heavier are left out."], "caution": "Some of these results are doubtful; see the notes after them.", "structure": {"cell": {"a": 18.248, "b": 4.928, "c": 7.963, "beta": 111.98}, "sites": [["Ba", "2a", 0, 0, 0], ["Ba", "4i", 0.1395, 0, 0.5772], ["Mg", "4i", 0.323, 0, 0.0231], ["Bi", "4i", 0.2077, 0, 0.2002], ["Bi", "4i", 0.4918, 0, 0.3048]], "relaxed_in": "r²SCAN+rVV10", "starting_structure": "a calculated one, made by putting other elements into a structure from the Materials Project or the Crystallography Open Database and relaxing it with the learned potential PET-OMat"}, "values": {"plasma_frequency_eV": 1.29, "rms_fermi_velocity_1e5_m_per_s": 4.23, "resistivity_times_mean_free_path_1e-16_ohm_m2": 132, "lowest_plasma_frequency_eV": 0.37, "highest_plasma_frequency_eV": 1.73, "resistivity_times_mean_free_path_along_best_axis_1e-16_ohm_m2": 78.8, "resistivity_times_mean_free_path_along_worst_axis_1e-16_ohm_m2": null}, "ground_state": {"method": "r²SCAN+rVV10", "program": "dft", "energy_above_hull_meV_per_atom": 5, "magnetic_order": "none"}, "notes_on_the_results": {"notes": ["The plasma frequency is 1.73 eV at 2° from c, 1.37 along b and 0.37 at 2° from the normal to the bc plane, with a root mean square of 1.29. On their own k-mesh, these sums have 0.13 states per eV and atom at the Fermi level.", "The resistivity times λ is 78.8 × 10⁻¹⁶ Ω m² along c, 109 along b and 1200 normal to the bc plane, with a harmonic mean of 132. A product of over 999 isn't given as a value, since it is only rough, and the k-mesh's noise can make it far too low.", "In this method it has few carriers, whose number rests on a slight overlap of the bands, so these figures are only rough."]}, "run_times": {"this_property": ["r²SCAN+rVV10 single point with band energies, 16 runs (9 atoms, 135 k-points): from 9 s (bands at 72 k-points) to 81 s (bands at 2,356 k-points) on 16 vCPUs (AMD EPYC), summing to 11 min.", "BoltzTraP2, band interpolation and Boltzmann transport, 4 runs (9 atoms, 4 bands): from 3 s (72 irreducible k-points) to 9 s (1,352 irreducible k-points) on 4 vCPUs (AMD EPYC), summing to 18 s.", "BoltzTraP2, band interpolation and Boltzmann transport, 2 runs (9 atoms, 4 bands): 33 s (3,958 irreducible k-points) and 5.5 min (11,776 irreducible k-points) on 32 vCPUs (Intel Xeon).", "Together these used 6.3 vCPU-hours."]}}